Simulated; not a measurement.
{"formula": "RbLi4Cu3F12", "space_group": "Im-3", "property": "relaxed structure and formation energy", "method": {"name": "r²SCAN", "program": "dft", "known_error": "On oxides and halides in our tests, it missed measured formation enthalpies by 0.07 eV per atom and volumes by 1% on average. Its competing phases and elements may have used any of our builds. Put on one zero, their energies agreed within 0.13 meV per atom in nine of ten, but about one magnetic run in fifty ended in another state."}, "notes": ["A learned potential took the relaxation's first steps, and DFT finished it. No distortion of lower symmetry was looked for, except any that an order of spins or orbitals brings, so the crystal may be unstable against one.", "The hull is built from a list of measured and predicted phases of these elements, in the same method. Most of those were relaxed by a learned potential and then loosely by DFT, which in a few left the potential's cell as it was.", "In our tests the cohesive energies of 22 transition metals missed by 0.4 eV per atom on average, and a compound carries its elements' errors in proportion.", "The states at the Fermi level are averaged over about 0.1 eV.", "The formation energy is relative to bcc Rb, bcc Li, fcc Cu and F₂ molecules.", "Our list of phases has no other structure of this formula, so none was compared.", "Without a U, r²SCAN can turn an insulating oxide or halide with moments into a metal.", "r²SCAN can give a metal moments that are too large, or that the real one lacks, and can choose the wrong order."], "caution": "Some of these results are doubtful; see the notes after them.", "structure": {"cell": {"a": 7.533}, "sites": [["Rb", "2a", 0, 0, 0], ["Li", "8c", 0.25, 0.25, 0.25], ["Cu", "6b", 0, 0.5, 0.5], ["F", "24g", 0, 0.1734, 0.3261]], "relaxed_in": "r²SCAN", "before_relaxation": {"source": "a calculated one from the Alexandria database", "space_group": "Im-3", "cell": {"a": 7.686}, "sites": [["Rb", "2a", 0, 0, 0], ["Li", "8c", 0.25, 0.25, 0.25], ["Cu", "6b", 0, 0.5, 0.5], ["F", "24g", 0, 0.1717, 0.3262]]}}, "values": {"formation_energy_eV_per_atom": -2.452, "energy_above_hull_meV_per_atom": 43, "cohesive_energy_eV_per_atom": 3.92, "band_gap_eV": 0.0, "states_at_fermi_level_per_eV_per_atom": 0.76, "unenhanced_sommerfeld_coefficient_mJ_per_K2_per_mol_of_atoms": 1.8, "density_g_per_cm3": 4.13, "volume_Å3_per_atom": 10.69, "magnetic_order": "ferromagnetic", "kind_of_order_is_decided_in_this_method": false, "net_moment_μB_per_formula_unit": 2.0, "dimensions_of_bonding": 3, "is_polar": false, "nearest_neighbours_Å": {"Cu–F": 1.85, "Li–F": 2.05, "Rb–F": 2.78}, "neighbours": {"Rb": "12 F at 2.78 Å [RbF₁₂ icosahedron]", "Li": "6 F at 2.05 Å [LiF₆ octahedron, angles 86 to 94°]", "Cu": "4 F at 1.85 Å [CuF₄ square]", "F": "1 Cu at 1.85 Å, 2 Li at 2.05 Å and 1 Rb at 2.78 Å"}, "shortest_distances_of_other_pairs_Å": {"Rb–Li": 3.26, "Li–Cu": 3.26, "Rb–Cu": 3.77, "Li–Li": 3.77, "Cu–Cu": 3.77}, "lowest_mixture_of_other_formulas": [{"formula": "RbCu2F6", "space_group": "Fd-3m", "share_of_atoms": 0.45, "formation_energy_eV_per_atom": -2.114, "structure_is_from": "Alexandria"}, {"formula": "LiF", "space_group": "Fm-3m", "share_of_atoms": 0.4, "formation_energy_eV_per_atom": -3.171, "structure_is_from": "the Materials Project"}, {"formula": "CuF2", "space_group": "P2_1/c", "share_of_atoms": 0.15, "formation_energy_eV_per_atom": -1.833, "structure_is_from": "the Materials Project"}], "energy_above_that_mixture_meV_per_atom": 43}, "notes_on_the_results": {"notes": ["Through its 6 F, Li shares corners with 6 Li (Li–F–Li 133°) and 6 Cu. Through its 4 F, Cu shares corners with 8 Li. That count leaves out Rb.", "The magnetic order is undecided, since the lowest states are too close to rank with confidence.", "Any gap is under 0.05 eV. Its Fermi level lies less than 0.1 eV above a gap of about 0.5 eV, with 2 electrons between them for every 20 atoms, and less than 0.1 eV below a gap of about 1.7 eV, with 1 hole between them for every 20 atoms. A functional without exact exchange, or a high symmetry, can spread out a carrier that the real crystal traps."]}, "run_times": {"relaxation_and_ground_state": ["The learned potential PET-MAD, first guess at the structure, which DFT may not use (20 atoms): 15 s on 4 vCPUs (Intel Xeon).", "r²SCAN single point, 4 runs (20 atoms): from 6 s (5×5×5 k-mesh, light settings) to 17 s (108 k-points, spin-polarised, light settings) on 4 vCPUs (Intel Xeon), summing to 44 s.", "r²SCAN single point, 6 runs (spin-polarised): from 9 s (40 atoms, 54 k-points, light settings) to 98 s (40 atoms, 256 k-points) on 16 vCPUs, summing to 2.9 min.", "r²SCAN relaxation (20 atoms, 6×6×6 k-mesh, spin-polarised, 5 steps): 8 s on 16 vCPUs (AMD EPYC).", "r²SCAN single point with band energies, 2 runs (20 atoms, 8×8×8 k-mesh, spin-polarised): 10 s (bands at 64 k-points) and 22 s (bands at 26 k-points) on 16 vCPUs.", "Together these used 61 vCPU-minutes."]}}